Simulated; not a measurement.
{"formula": "Mn3Co4Si", "space_group": "I4/mmm", "property": "surface energy and work function", "of": {"face": "(1 0 1)", "terminations": ["Co, with Si at 0.46 Å beneath it as cut", "Mn, with Co at 0.48 Å, Mn at 0.95 Å, Co at 1.40 Å and Mn at 1.89 Å beneath it as cut"]}, "method": {"name": "r²SCAN on a slab", "program": "dft", "known_error": "In our r²SCAN tests on four faces of Fe and Ni, work functions were 0.25 to 1.0 eV too low, and Fe's mean surface energy matched measurement; other magnets' are untested."}, "notes": ["The slab was started in the crystal's magnetic order, and no other was tried at the face.", "The surface stress is rough: in our test on one face of a metal, it went from 0.8 to 1.9 N/m with the mesh and the thickness.", "The moments are sizes, for each element's outermost atoms, however deep those lie. Each is within a sphere whose radius is about 0.4 of its atom's shortest bond, so a change in that bond at the face changes the value by that alone.", "The cut breaks 33.6 Mn–Co (2.42 to 2.47 Å), 21.0 Co–Co (2.81 to 2.88 Å), 12.6 Mn–Si (2.80 to 2.81 Å), 8.4 Co–Si (2.42 Å) and 8.4 Mn–Mn (2.81 Å) bonds per nm², for the two new faces together.", "The slab's two sides differ, so its energy and stress are their means, and any pair of numbers is in the order of the terminations.", "The slab is bare and stoichiometric. A learned potential (PET-OMat) chose its cut and starting positions, from which r²SCAN relaxed it, with its middle held. A reconstruction may have been missed, and no other thickness was tried.", "The remaining notes are on the crystal's structure and ground state.", "r²SCAN puts the magnetic metals Cr, Fe and Co too low in energy beside many of their compounds, so one that has been made can seem unstable, most of all where that element is among its competing phases.", "r²SCAN can give a metal moments that are too large, or that the real one lacks, and can choose the wrong order.", "r²SCAN's large moments on Mn made several metals' volumes over 5% too large in our tests."], "structure": {"cell": {"a": 3.98, "c": 11.289}, "sites": [["Mn", "2a", 0, 0, 0], ["Mn", "4e", 0, 0, 0.2517], ["Co", "8g", 0, 0.5, 0.1223], ["Si", "2b", 0, 0, 0.5]], "relaxed_in": "r²SCAN", "starting_structure": "a calculated one from the Alexandria database", "slab": {"atoms": 24, "thickness_A": 11.3, "surface_cell": {"a": 3.98, "b": 6.31, "gamma": 108.4}}}, "values": {"mean_surface_energy_J_per_m2": 2.68, "work_function_eV": [4.18, 4.05], "mean_tensile_surface_stress_averaged_over_directions_N_per_m": 0.1, "outer_atoms_move_out_from_slab_middle_A": [{"Co": -0.07}, {"Mn": 0.02}], "moment_within_spheres_of_topmost_atoms_μB": [{"Co": 1.81, "Mn": 3.38}, {"Co": 1.7, "Mn": 3.93}], "their_moment_within_spheres_in_the_crystal_μB": [{"Co": 1.11, "Mn": 3.12}, {"Co": 1.11, "Mn": 3.12}]}, "ground_state": {"method": "r²SCAN", "program": "dft", "energy_above_hull_meV_per_atom": 40, "magnetic_order": "ferromagnetic"}, "notes_on_the_results": {"notes": ["Another cut of this face gives 2.7 J/m², as the mean of its two sides.", "Another cut of this face gives 2.6 J/m²."]}, "run_times": {"this_property": ["The learned potential PET-OMat, first guess at the structure, which DFT may not use (8 atoms): 9 s on 4 vCPUs (Intel Xeon).", "The learned potential PET-OMat, screening and relaxations of candidate slabs, 4 runs (at most 96 atoms): from 34 s (1 face) to 2.1 min (14 faces) on 16 vCPUs (AMD EPYC), summing to 4.1 min.", "r²SCAN relaxation in a fixed cell (48 atoms, 49 k-points, spin-polarised, cell with vacuum, 8 steps): 4.2 min on 16 vCPUs (Intel Xeon).", "r²SCAN relaxation in a fixed cell, 2 runs (spin-polarised, cell with vacuum): 5 s (16 atoms, 100 k-points, 7 steps) and 11 s (24 atoms, 60 k-points, 6 steps) on one H100 GPU.", "r²SCAN single point, 2 runs (spin-polarised): 1.7 min (8 atoms, 3,300 k-points) and 3.4 min (48 atoms, 100 k-points, cell with vacuum) on 16 vCPUs.", "r²SCAN single point, 3 runs (spin-polarised): from 81 s (8 atoms, 2,352 k-points) to 3.0 min (8 atoms, 3,528 k-points) on 4 vCPUs (Intel Xeon 6975P-C), summing to 6.0 min.", "r²SCAN single point (24 atoms, 196 k-points, spin-polarised, cell with vacuum): 9 s on one H100 GPU.", "r²SCAN relaxation in a fixed cell, 3 runs (spin-polarised, cell with vacuum): from 41 s (16 atoms, 100 k-points, 7 steps) to 9.3 min (48 atoms, 30 k-points, 10 steps) on 16 vCPUs (AMD EPYC), summing to 14 min.", "r²SCAN single point, 5 runs (spin-polarised): from 34 s (16 atoms, 196 k-points, cell with vacuum) to 4.6 min (48 atoms, 63 k-points, cell with vacuum) on 16 vCPUs (AMD EPYC), summing to 11 min.", "Together these used 11 vCPU-hours and 26 s of an H100.", "These runs were for 6 cuts of its faces together."]}}